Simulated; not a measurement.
{"formula": "Ba2Ir3AuSn4", "space_group": "P-4m2", "property": "Mössbauer parameters", "of": {"nucleus": "193Ir"}, "method": {"name": "r²SCAN", "program": "dft", "known_error": "These runs use's own PAW data, which differ from the ground state's."}, "notes": ["Spin–orbit coupling is left out, which can move the gradients at and beside Ir, Au and Sn. In our tests it moved some heavy elements' by next to nothing, and Bi's in Bi₂Se₃ by over half."], "values": {"sites": {"Ir1": {"isomer_shift_mm_per_s": -0.27, "quadrupole_splitting_mm_per_s": 1.37, "Vzz_1e21_V_per_m2": 8.85, "asymmetry": 0, "Vzz_axis": "along c"}, "Ir2": {"isomer_shift_mm_per_s": 0.16, "quadrupole_splitting_mm_per_s": -1.01, "Vzz_1e21_V_per_m2": -6.52, "asymmetry": 0.23, "Vzz_axis": "along c (towards a neighbouring Sn)"}}, "mean_isomer_shift_mm_per_s": 0.01}, "structure": {"cell": {"a": 4.756, "c": 10.636}, "sites": [["Ba", "2g", 0, 0.5, 0.2464], ["Ir", "1a", 0, 0, 0], ["Ir", "2g", 0, 0.5, 0.6223], ["Au", "1b", 0.5, 0.5, 0], ["Sn", "1c", 0.5, 0.5, 0.5], ["Sn", "1d", 0, 0, 0.5], ["Sn", "2g", 0, 0.5, 0.8724]], "relaxed_in": "r²SCAN", "starting_structure": "a calculated one from the Alexandria database"}, "ground_state": {"method": "r²SCAN", "program": "dft", "energy_above_hull_meV_per_atom": 73, "magnetic_order": "none"}, "notes_on_the_results": {"notes": ["The parameters are for atoms at rest. Velocities are for the γ ray of 73 keV. The splitting has the sign of eQVzz, for the ground level's tabulated quadrupole moment Q of +751 mb (Stone, IAEA, INDC(NDS)-0833, 2021). A site's number counts its element's sites in the structure's order.", "By Löwdin's projections in the DFT code, Ir1's d orbitals hold 8.28 electrons, and dxy + dx²−y² − (dxz + dyz)/2 − dz² is −0.10, with z along the axis of Vzz; Ir2's d orbitals hold 8.25 electrons, and dxy + dx²−y² − (dxz + dyz)/2 − dz² is −0.04, with z along the axis of Vzz. These counts move charge from anions to cations, so they compare only between sites with like neighbours, and to about 0.03 electron. A positive imbalance makes Vzz more positive, but uneven p orbitals, which aren't counted, often outweigh it.", "The isomer shift is against Ir metal, from the density at the nucleus by a straight line that is fitted to the measured shifts of 7 sites. So few sites make the known error itself unsure, and five of them are complex ions, which we calculated in salts of our own choice."]}, "run_times": {"this_property": ["r²SCAN single point with electric field gradients (10 atoms, 1,620 k-points): 2.3 min on 4 vCPUs (Intel Xeon).", "r²SCAN single point with electric field gradients on a coarser k-mesh as a check (10 atoms, 768 k-points): 54 s on 4 vCPUs (Intel Xeon).", "r²SCAN single point (10 atoms, 384 k-points): 45 s on 4 vCPUs (AMD EPYC).", "Together these used 16 vCPU-minutes."]}}